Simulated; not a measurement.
{"material": "amorphous La₀.₈Hf₀.₂O₁.₃₇N₀.₁₅ on Si", "family": "amorphous insulators on silicon, germanium and other cubic channels", "design": {"channel": "Si", "host": "La", "guest": "Hf", "share": 0.2, "nitrogen": 0.1}, "what": "band alignment of amorphous La₀.₈Hf₀.₂O₁.₃₇N₀.₁₅ and Si(001), as the mean of 10 stacks", "method": "A stack is periodic, with two abrupt interfaces on Si(001), and has no native oxide, interlayer, hydrogen or fixed charge. The insulator has just enough extra anions to take the electrons of the faces' cut bonds. The insulator was melted and quenched between the faces by the learned potential PET-MAD, with every mass set to 25 u, under restraints that keep the channel whole, its back bonds free of anions, the anions apart and the film unpolarised. Then r²SCAN relaxed it for up to about eight steps at one k-point, with the channel's inner planes held, and lined up the two sides by the potentials at their atoms. The insulator's edges are medians over 6 cells of the glass alone, which PET-MAD quenched and r²SCAN relaxed. They are from PBE0 with 1/ε∞ of exact exchange, in one snapshot of PET-MAD's zero-point and 300 K vibrations. The channel's edges are HSE06's at r²SCAN's lattice, with the valence edge raised as spin–orbit coupling raises r²SCAN's. The code is our DFT code, but for the channel's lattice and spin–orbit shift and the glass's ε∞, which are VASP's. The optical permittivity is from r²SCAN in VASP.", "check_against_measurements": {"summary": "This method failed its check, against internal photoemission from one group on 12 channels and photoemission from seven groups on silicon. Between channels, a change in the insulator's conduction edge over the channel's valence edge was 0.68 eV off (root mean square), where 0.5 was allowed and predicting no change gives 0.70. A change of insulator was 0.69 eV off for electrons, against 0.64, and 0.87 for holes, against 0.92. Without silica, both were about twice as far off as predicting no change. Against internal photoemission, the conduction edges of insulators other than silica lay 0.5 eV too low on silicon, on average, and 0.5 eV too high on germanium. Barriers for holes were 0.7 eV too high on average, and Al₂O₃'s and HfO₂'s on silicon 0.9 to 2.3 eV too high. Nine of the alloy channels weren't compared, SiGe among them. The channel's gap, which the barrier for electrons subtracts, is unchecked, as are the density, the permittivity and the bonds.", "properties": {}}, "caveats": ["The potential feels no long-range field, and it sets where the ions near the interface end up, and so the interface's dipole. Melting eight pairs again in r²SCAN moved their mean barriers by up to 0.7 eV, and the standard errors leave that out.", "A stack has a gap if r²SCAN gives it over 0.3 eV at its one k-point. The others are averaged in, and the mean is unsound if they are the majority.", "By our own rule, a cell is partly crystallised if its cations' strongest Bragg peak is over half a perfect crystal's. Glassy ones have 0.15 to 0.4 of it, and some lie between.", "The hybrid's gaps of these glasses can miss those of real films by about 2 eV either way. Silica's is 9.9 eV against a measured 8.9 (Afanas'ev and Stesmans, 2000)."], "against_photoemission": "This very pair wasn't compared. In the check's AlLaO₃ on Si, the insulator's conduction edge over the channel's valence edge is within 0.1 eV of one group's measured value, and the barrier for holes is 0.36 eV above what follows from that group's gap of the insulator. In the check's LaLuO₃ on Si, the insulator's conduction edge over the channel's valence edge is 0.12 eV below one group's measured value, and the barrier for holes is 0.21 eV above what follows from that group's gap of the insulator. In the check's LaScO₃ on Si, the insulator's conduction edge over the channel's valence edge is 0.18 eV below one group's measured value, and the barrier for holes is within 0.1 eV of what follows from that group's gap of the insulator. Nitrogen moves the valence edge, and this design may miss by another amount.", "percent_of_stacks_with_a_gap": 70.0, "channel_gap_ev": 1.117, "values": {"electron_barrier_ev": 1.389, "hole_barrier_ev": 1.575, "insulator_gap_ev": 4.081, "density_g_cm3": 6.724, "optical_permittivity": 4.479}, "standard_errors_of_sampling": {"electron_barrier_ev": 0.161, "hole_barrier_ev": 0.135, "insulator_gap_ev": 0.184, "density_g_cm3": 0.08, "optical_permittivity": 0.058}, "standard_deviation_between_stacks_ev": 0.309, "with_the_glass_edges_from": {"r2scan": {"electron_barrier_ev": 1.107, "hole_barrier_ev": 0.852}, "hse06": {"electron_barrier_ev": 1.365, "hole_barrier_ev": 1.388}, "dielectric_dependent_pbe0_at_rest": {"electron_barrier_ev": 1.617, "hole_barrier_ev": 1.642}}, "partly_crystallised_but_counted_with_the_rest": {"stacks": "0 of 10", "cells_of_the_glass": "3 of 6"}, "definitions": "The barrier for holes is the channel's valence edge less the insulator's, and that for electrons is the insulator's conduction edge less the channel's. By our own rule, the glass's valence edge passes over one filled level for every 20 anions, which in oxides usually puts it 0.2 to 0.7 eV under the highest, and with nitrogen can put it further. Its conduction edge passes over up to as many empty levels that are spread over fewer than ten atoms.", "run_times": ["r²SCAN and HSE06 on the channel's crystal in our DFT code (8 atoms): 26 s on 16 vCPUs (Intel Xeon).", "melt, quench and vibrations of the glass with PET-MAD, 6 runs (91 atoms): 1,690 to 2,629 s each on 4 vCPUs (AMD EPYC).", "r²SCAN relaxation of the glass in our DFT code, 6 runs (91 atoms): 607 to 926 s each on 16 vCPUs (AMD EPYC, Intel Xeon).", "levels of the glass in our DFT code, once with HSE06 and twice with dielectric-dependent PBE0, 6 runs (91 atoms): 350 to 591 s each on 16 vCPUs (AMD EPYC, Intel Xeon).", "melt and quench of the insulator on the channel with PET-MAD, 10 runs (204 atoms): 463 to 1,085 s each on 16 vCPUs (AMD EPYC, Intel Xeon).", "r²SCAN relaxation of the stack in our DFT code, 10 runs (204 atoms): 148 to 405 s each on 16 vCPUs (AMD EPYC, Intel Xeon)."]}